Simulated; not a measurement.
{"formula": "SmAlGe", "space_group": "I4_1md", "property": "plasma frequency and Fermi velocity", "method": {"name": "r²SCAN", "program": "Our DFT code and BoltzTraP2 26.3.1", "known_error": "In our tests on 28 metals, its plasma frequencies missed the measured ones by 13% in the median and were mostly too high, most of all in the magnets Fe and FeSn, at 1.7 and 2.6 times the measured."}, "notes": ["BoltzTraP2 interpolated the bands from 7322 irreducible k-points. The sums over the Fermi surface are at 300 K, without spin–orbit coupling. The plasma frequency is Drude's, unscreened. All electrons are taken to have one mean free path λ, which isn't calculated. Correlations that make electrons heavier are left out.", "The remaining notes are on the crystal's structure and ground state.", "Sm is calculated as trivalent, with its 4f electrons held in the core, so their moment and levels are left out. Its PAW file is pslibrary's, regenerated with an added f projector that was set by agreement with VASP."], "caution": "Some of these results are doubtful; see the notes after them.", "structure": {"cell": {"a": 4.212, "c": 14.609}, "sites": [["Sm", "4a", 0, 0, 0], ["Al", "4a", 0, 0, 0.4158], ["Ge", "4a", 0, 0, 0.5815]], "relaxed_in": "r²SCAN", "starting_structure": "a calculated one from the Materials Project"}, "values": {"plasma_frequency_eV": 1.17, "rms_fermi_velocity_1e5_m_per_s": 5.15, "resistivity_times_mean_free_path_1e-16_ohm_m2": 199, "lowest_plasma_frequency_eV": 0.88, "highest_plasma_frequency_eV": 1.29, "resistivity_times_mean_free_path_along_best_axis_1e-16_ohm_m2": 172, "resistivity_times_mean_free_path_along_worst_axis_1e-16_ohm_m2": 286}, "ground_state": {"method": "r²SCAN", "program": "our DFT code", "energy_above_hull_meV_per_atom": 0, "magnetic_order_without_4f_moments": "none"}, "notes_on_the_results": {"notes": ["The plasma frequency is 1.29 eV in the ab plane and 0.88 along c, with a root mean square of 1.17. On their own k-mesh, these sums have 0.043 states per eV and atom at the Fermi level.", "The resistivity times λ is 172 × 10⁻¹⁶ Ω m² in the ab plane and 286 along c, with a harmonic mean of 199.", "In this method it has few carriers, whose number rests on a slight overlap of the bands, so these figures are only rough.", "The remaining notes are on the crystal's structure and ground state.", "Learned potentials relaxed some other structures of this formula and put them higher, and DFT didn't calculate them, so one may still be lower."]}, "run_times": {"this_property": ["Our DFT code, r²SCAN single point with band energies, 2 runs (6 atoms, 400 k-points): 9 s (bands at 65 k-points) and 14 s (bands at 161 k-points) on 4 vCPUs (AMD EPYC).", "Our DFT code, r²SCAN single point with band energies, 11 runs (6 atoms, 400 k-points): from 8 s (bands at 320 k-points) to 47 s (bands at 2,441 k-points) on 16 vCPUs (AMD EPYC), summing to 3.5 min.", "BoltzTraP2, band interpolation and Boltzmann transport, 5 runs (6 atoms, 4 bands): from 3 s (65 irreducible k-points) to 46 s (2,669 irreducible k-points) on 4 vCPUs (AMD EPYC), summing to 63 s.", "BoltzTraP2, band interpolation and Boltzmann transport (6 atoms, 4 bands, 7,322 irreducible k-points): 4.6 min on 32 vCPUs (AMD EPYC).", "Together these used 3.5 vCPU-hours."]}}